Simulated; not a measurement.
{"formula": "C2H6BaN4O5", "space_group": "P2_1/c", "property": "one free layer's structure and bands, and the energy to peel it off the crystal", "method": {"name": "r²SCAN+rVV10, with HSE06 for the gap that is marked so", "program": "dft", "known_error": "In our tests its exfoliation energies lay within the wide scatter of measurements for three crystals and 35% under the one measurement for a fourth, the gaps of 11 monolayers were on average a fifth narrower than tunnelling spectra give on a substrate (which itself narrows them), and the ionisation energies of three dichalcogenides were within 0.15 eV of the usual values on a substrate, so that with the narrow gaps their affinities came out 0.4 to 0.6 eV too large, while wide-gap BN's ionisation energy was 1.5 eV too small. Those tests were all without HSE06."}, "notes": ["The layers touch through hydrogen atoms and may be held by hydrogen bonds, which hold none of the crystals in our tests.", "X lies along the layer's a, and Y along its b.", "The layer's values leave out spin–orbit coupling.", "The shortest contact between the crystal's layers is O–H.", "The layer was relaxed with about 14 Å of vacuum between its images, keeping its symmetry, and wasn't tested for distortions or unstable vibrations. Its cell is converged to about 0.3% by its stress, with any steps made between relaxations in fixed cells.", "The space group and the ground state are the bulk crystal's, as are the sizes of the errors in the later notes, though their warnings about the method hold for the layer too.", "The remaining notes are on the crystal's structure and ground state.", "The gap in r²SCAN+rVV10 is typically 20 to 30% too narrow, by our tests."], "caution": "Some of these results are doubtful; see the notes after them.", "values": {"exfoliation_energy_meV_per_Å2": 33.9, "exfoliation_energy_meV_per_atom": 54, "exfoliation_energy_without_relaxing_the_layer_meV_per_Å2": 51.1, "layer_band_gap_eV": 4.82, "layer_gap_is_direct": null, "layer_least_direct_gap_eV": 4.88, "layer_least_direct_gap_at": "a point 0.5 of the way from Γ to X", "layer_band_gap_hse06_eV": 6.14, "layer_ionisation_energy_eV": 6.32, "layer_electron_affinity_eV": 1.49, "layer_magnetic_order": "none", "layer_thickness_between_outermost_nuclei_Å": 7.37, "layer_strain_when_freed_percent": {"least": -1.2, "greatest": -0.7}, "layer_spacing_in_the_crystal_Å": 6.46, "shortest_contact_between_layers_Å": 1.7}, "structure": {"free_layer": {"layer_group_in_its_standard_setting": "p2_1/b11", "cell": {"a": 9.959, "b": 11.342, "gamma": 90.0}, "columns": ["element", "x", "y", "height_Å"], "atoms": [["Ba", 0.4162, 0.189, -0.558], ["Ba", 0.9162, 0.311, -0.558], ["Ba", 0.0838, 0.689, 0.558], ["Ba", 0.5838, 0.811, 0.558], ["C", 0.1846, 0.9512, -1.273], ["C", 0.6846, 0.5488, -1.273], ["C", 0.314, 0.9002, -0.818], ["C", 0.814, 0.5998, -0.818], ["C", 0.186, 0.4002, 0.818], ["C", 0.686, 0.0998, 0.818], ["C", 0.3154, 0.4512, 1.273], ["C", 0.8154, 0.0488, 1.273], ["O", 0.3379, 0.2995, -3.137], ["O", 0.8379, 0.2005, -3.137], ["O", 0.076, 0.3708, -2.899], ["O", 0.576, 0.1292, -2.899], ["O", 0.2062, 0.5764, -1.479], ["O", 0.7062, 0.9236, -1.479], ["O", 0.4202, 0.9526, -1.148], ["O", 0.9202, 0.5474, -1.148], ["O", 0.3095, 0.8089, -0.097], ["O", 0.8095, 0.6911, -0.097], ["O", 0.1905, 0.3089, 0.097], ["O", 0.6905, 0.1911, 0.097], ["O", 0.0798, 0.4526, 1.148], ["O", 0.5798, 0.0474, 1.148], ["O", 0.2938, 0.0764, 1.479], ["O", 0.7938, 0.4236, 1.479], ["O", 0.424, 0.8708, 2.899], ["O", 0.924, 0.6292, 2.899], ["O", 0.1621, 0.7995, 3.137], ["O", 0.6621, 0.7005, 3.137], ["N", 0.0389, 0.0699, -1.989], ["N", 0.5389, 0.4301, -1.989], ["N", 0.1704, 0.0593, -1.783], ["N", 0.6704, 0.4407, -1.783], ["N", 0.4774, 0.5282, -1.626], ["N", 0.9774, 0.9718, -1.626], ["N", 0.0665, 0.8958, -1.162], ["N", 0.5665, 0.6042, -1.162], ["N", 0.4335, 0.3958, 1.162], ["N", 0.9335, 0.1042, 1.162], ["N", 0.0226, 0.0283, 1.626], ["N", 0.5226, 0.4718, 1.626], ["N", 0.3296, 0.5593, 1.783], ["N", 0.8296, 0.9407, 1.783], ["N", 0.4611, 0.5699, 1.989], ["N", 0.9611, 0.9301, 1.989], ["H", 0.3714, 0.2364, -3.686], ["H", 0.8714, 0.2636, -3.686], ["H", 0.064, 0.4405, -3.434], ["H", 0.564, 0.0595, -3.434], ["H", 0.1677, 0.343, -3.073], ["H", 0.6677, 0.157, -3.073], ["H", 0.4178, 0.3475, -2.911], ["H", 0.9178, 0.1525, -2.911], ["H", 0.159, 0.506, -1.753], ["H", 0.659, 0.994, -1.753], ["H", 0.3028, 0.5592, -1.578], ["H", 0.8028, 0.9408, -1.578], ["H", 0.1972, 0.0592, 1.578], ["H", 0.6972, 0.4408, 1.578], ["H", 0.341, 0.006, 1.753], ["H", 0.841, 0.494, 1.753], ["H", 0.0822, 0.8475, 2.911], ["H", 0.5822, 0.6525, 2.911], ["H", 0.3323, 0.843, 3.073], ["H", 0.8323, 0.657, 3.073], ["H", 0.436, 0.9405, 3.434], ["H", 0.936, 0.5595, 3.434], ["H", 0.1286, 0.7364, 3.686], ["H", 0.6286, 0.7636, 3.686]], "relaxed_in": "r²SCAN+rVV10"}, "bulk_crystal": {"cell": {"a": 6.457, "b": 11.475, "c": 10.033, "beta": 90.98}, "sites": [["Ba", "4e", 0.0888, 0.1905, 0.0801], ["C", "4e", 0.1283, 0.5995, 0.6932], ["C", "4e", 0.1871, 0.9567, 0.3214], ["O", "4e", 0.0322, 0.6944, 0.6966], ["O", "4e", 0.1769, 0.5475, 0.5866], ["O", "4e", 0.251, 0.5787, 0.2932], ["O", "4e", 0.4084, 0.1204, 0.9079], ["O", "4e", 0.4747, 0.2465, 0.6837], ["N", "4e", 0.1995, 0.5994, 0.9384], ["N", "4e", 0.2227, 0.0705, 0.3357], ["N", "4e", 0.244, 0.5163, 0.0268], ["N", "4e", 0.2561, 0.0853, 0.466], ["H", "4e", 0.2479, 0.557, 0.1974], ["H", "4e", 0.3043, 0.5086, 0.3388], ["H", "4e", 0.4288, 0.1709, 0.8295], ["H", "4e", 0.4306, 0.6862, 0.3017], ["H", "4e", 0.4564, 0.6987, 0.8819], ["H", "4e", 0.4522, 0.5936, 0.5689]], "relaxed_in": "r²SCAN+rVV10", "starting_structure": "a measured one from the Crystallography Open Database"}}, "ground_state": {"method": "r²SCAN+rVV10", "program": "dft", "energy_above_hull_meV_per_atom": 157, "magnetic_order": "none"}, "notes_on_the_results": {"notes": ["The layer changes its shape when it's freed, with atoms moving by up to 0.9 Å.", "The layer's gap comes out indirect, with its valence top at Γ and its conduction bottom at X, but by under 0.1 eV, too little for the method to settle.", "In HSE06, by the DFT code, at the same positions and without spin–orbit coupling, the layer's gap is 6.14 eV, direct or nearly so. The crystal's gap in HSE06 is 5.90 eV."]}, "run_times": {"this_property": ["r²SCAN+rVV10 single point, 7 runs (72 atoms): from 39 s to 1.8 min (both of those: 30 k-points) on 4 vCPUs (Intel Xeon), summing to 8.5 min.", "r²SCAN+rVV10 single point (72 atoms, 6 k-points, cell with vacuum): 12 s on 16 vCPUs (AMD EPYC).", "r²SCAN+rVV10 relaxation in a fixed cell (72 atoms, 6 k-points, cell with vacuum, 12 steps): 7 s on one H100 GPU.", "r²SCAN+rVV10 relaxation in a fixed cell, 4 runs (72 atoms): from 43 s (6 k-points, cell with vacuum, 10 steps) to 75 s (30 k-points, 10 steps) on 16 vCPUs, summing to 4.1 min.", "r²SCAN+rVV10 single point with band energies, 2 runs (72 atoms, 6 k-points, cell with vacuum): 41 s (bands at 35 k-points) and 44 s (bands at 30 k-points) on 16 vCPUs (AMD EPYC).", "HSE06 single point with band energies, 2 runs (72 atoms): 39 s (12 k-points, bands at 3 k-points) and 88 s (4 k-points, bands at 2 k-points, cell with vacuum) on 32 vCPUs (Intel Xeon).", "Together these used 3.2 vCPU-hours and 7 s of an H100."]}}